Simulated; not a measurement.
{"formula": "CaRuIrB2", "space_group": "I-4m2", "property": "Mössbauer parameters", "of": {"nucleus": "99Ru"}, "method": {"name": "r²SCAN", "program": "dft", "known_error": "In our tests its isomer shifts missed 11 measured ones by 0.06 mm/s on average, of a range of 1.9."}, "notes": ["The parameters are for atoms at rest. Velocities are for the γ ray of 89.4 keV. The coupling is eQVzz, for the excited level's tabulated quadrupole moment Q of +231 mb (Stone, IAEA, INDC(NDS)-0833, 2021).", "The isomer shift is against Ru metal, from the density at the nucleus by a straight line that is fitted to the measured shifts of 11 sites. Four of those are complex ions, which we calculated in salts of our own choice. We haven't compared this nucleus's calculated couplings with measured ones.", "Spin–orbit coupling is left out, which can move the gradients at and beside Ir. In our tests it moved some heavy elements' by next to nothing, and Bi's in Bi₂Se₃ by over half."], "values": {"sites": {"Ru": {"isomer_shift_mm_per_s": -0.19, "quadrupole_coupling_mm_per_s": 0.9, "Vzz_1e21_V_per_m2": 11.6, "asymmetry": 0, "Vzz_axis": "along c"}}}, "structure": {"cell": {"a": 3.971, "c": 9.781}, "sites": [["Ca", "2a", 0, 0, 0], ["Ru", "2c", 0, 0.5, 0.25], ["Ir", "2d", 0, 0.5, 0.75], ["B", "4e", 0, 0, 0.3171]], "relaxed_in": "r²SCAN", "starting_structure": "a calculated one from the Alexandria database"}, "ground_state": {"method": "r²SCAN", "program": "dft", "energy_above_hull_meV_per_atom": 38, "magnetic_order": "none"}, "notes_on_the_results": {"notes": ["By Löwdin's projections, Ru's d orbitals hold 7.35 electrons, and dxy + dx²−y² − (dxz + dyz)/2 − dz² is −0.44, with z along the axis of Vzz. These counts move charge from anions to cations, so they compare only between sites with like neighbours, and to about 0.03 electron. A positive imbalance makes Vzz more positive, but uneven p orbitals, which aren't counted, often outweigh it."]}, "run_times": {"this_property": ["r²SCAN single point with electric field gradients, 2 runs (5 atoms): 17 s (3,087 k-points) and 35 s (5,400 k-points) on 4 vCPUs (AMD EPYC).", "r²SCAN single point (5 atoms, 1,125 k-points): 13 s on 4 vCPUs (AMD EPYC).", "Together these used 4.3 vCPU-minutes."]}}